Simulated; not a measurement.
{"formula": "HgTiTeO6", "space_group": "P-31c", "property": "orbital make-up of the electronic states", "method": {"name": "r²SCAN, with Löwdin's projections of the states", "program": "our DFT code", "known_error": "In our tests on 61 crystals, our DFT code and VASP agreed within 0.05 eV on a centre and 1 point on a share nine times in ten, but another choice of orbitals often changes a share by 10 to 60% of itself, and typically moves a centre by 0.1 eV, or by 0.3 for an early metal's d and 0.7 for a metal's p."}, "notes": ["Our DFT code projects the states on free atoms' orbitals, made orthogonal by Löwdin's method, and our own script averages over energy, so counts and shares are approximate.", "A shell's centre is the mean energy of the middle 80% of its filled states, over all its element's atoms, and its marks are the means around their 10% and 90% points. Its count includes its share of the bonds, so a formally empty shell has one too.", "What a shell has below the lowest energy that is counted, as in the 2s bands of N, O and F, is left out, so its count can be short.", "Energies are from the valence-band top, and states are counted down to −12 eV, or −17 for Hg 5d and Te 5s. A shell may have gaps between its marks, so its centre is a mean and needn't be a level. Weight in a distant band can pull a mark far out, and the centre too.", "The shares of the highest filled and the lowest empty state are means over any states that are degenerate with them. Those within 0.3 eV can differ, since a flatter band nearby can outweigh that state.", "These states are calculated without spin–orbit coupling, which would split Hg 5d and Te 5p.", "The remaining notes are on the crystal's structure and ground state.", "The gap in r²SCAN is typically 20 to 30% too narrow, by our tests."], "caution": "Some of these results are doubtful; see the notes after them.", "values": {"filled_shells": {"Hg 5d": {"electrons_per_atom": 9.9, "centre_eV": -4.44, "lower_mark_eV": -5.6, "upper_mark_eV": -2.0}, "Ti 3d": {"electrons_per_atom": 1.9, "centre_eV": -3.25, "lower_mark_eV": -5.8, "upper_mark_eV": -1.3}, "Te 5s": {"electrons_per_atom": 0.7, "centre_eV": -9.45, "lower_mark_eV": -9.6, "upper_mark_eV": -7.6}, "Te 5p": {"electrons_per_atom": 1.2, "centre_eV": -5.5, "lower_mark_eV": -6.2, "upper_mark_eV": -3.5}, "O 2p": {"electrons_per_atom": 5.0, "centre_eV": -2.67, "lower_mark_eV": -5.8, "upper_mark_eV": -0.8}}, "shares_within_0.3_eV_of_the_valence_band_top_percent": {"O 2p": 80, "Hg 5d": 16, "Ti 3d": 1, "the rest": 3}, "shares_within_0.3_eV_of_the_conduction_band_bottom_percent": {"O 2p": 21, "Ti 3d": 17, "Te 5s": 15, "the rest": 47}, "shares_of_the_highest_filled_state_percent": {"O 2p": 81, "Hg 5d": 16, "Ti 3d": 1, "the rest": 2}, "shares_of_the_lowest_empty_state_percent": {"O 2p": 18, "Te 5s": 15, "Ti 3d": 13, "the rest": 54}}, "structure": {"cell": {"a": 5.197, "c": 9.795}, "sites": [["Hg", "2b", 0, 0, 0], ["Ti", "2c", "1/3", "2/3", 0.25], ["Te", "2d", "2/3", "1/3", 0.25], ["O", "12i", 0.0056, 0.3778, 0.6419]], "relaxed_in": "r²SCAN", "starting_structure": "a calculated one from the Alexandria database"}, "ground_state": {"method": "r²SCAN", "program": "our DFT code", "energy_above_hull_meV_per_atom": 3, "magnetic_order": "none"}, "notes_on_the_results": {"notes": ["The rest of the states lies in shells that aren't named, such as most elements' outer s, or in no orbital, as between the atoms. At the conduction-band bottom it is so large that the named shells are a poor description. Most metals' empty p shells aren't projected on, so their neighbours' counts and shares take in part of that weight."]}, "run_times": {"this_property": ["Our DFT code, r²SCAN single point with density of states (18 atoms, 108 k-points, 864-point k-mesh for the density of states): 27 s on 16 vCPUs (Intel Xeon)."]}}